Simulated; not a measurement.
{"formula": "Ba3Sn2O7", "space_group": "I4/mmm", "property": "point defect", "of": {"defect": "N on O's site", "site": ["O", "8g", 0, 0.5, 0.0952]}, "method": {"name": "HSE06 supercell at one k-point, with the atoms held where r²SCAN left them after a search in PBEsol, and corrected for its size", "program": "VASP 6.6.1, with our DFT code for the band gap and the permittivities, and pydefect 0.10.1 for the correction"}, "notes": ["VASP then ran HSE06 on three of the defect's structures and on the perfect cell, with the atoms held. Those are the states that were stable in r²SCAN or might become so, and the hybrid hasn't tested any other charge. The valence-band top is the perfect cell's highest level, moved by r²SCAN's step from its k-point to the true top, and the gap of 3.5 eV is HSE06's by our DFT code. These values leave out spin–orbit coupling, which hardly changes the ground state's gap.", "Each charge's spin was chosen at a k-point that splits degenerate levels, and in PBEsol unless another came close there, so a higher one may be the true one. Only the nearest neighbours are listed, so longer bonds may be left out.", "The remaining notes are on the crystal's structure and ground state.", "The gap in r²SCAN is typically 20 to 30% too narrow, by our tests."], "caution": "Some of these results are doubtful; see the notes after them.", "structure": {"cell": {"a": 4.148, "c": 21.564}, "sites": [["Ba", "2a", 0, 0, 0], ["Ba", "4e", 0, 0, 0.1853], ["Sn", "4e", 0, 0, 0.4038], ["O", "2b", 0, 0, 0.5], ["O", "4e", 0, 0, 0.3084], ["O", "8g", 0, 0.5, 0.0952]], "relaxed_in": "r²SCAN", "starting_structure": "a calculated one from the Open Quantum Materials Database"}, "values": {"host_band_gap_eV": 3.54, "stable_charges": [1, 0, -1], "transition_levels": [{"charges": "+1/0", "above_valence_band_eV": 1.08, "below_conduction_band_eV": 2.46}, {"charges": "0/-1", "above_valence_band_eV": 2.2, "below_conduction_band_eV": 1.34}]}, "ground_state": {"method": "r²SCAN", "program": "our DFT code", "energy_above_hull_meV_per_atom": 0, "magnetic_order": "none"}, "notes_on_the_results": {"notes": ["Charges from +1 to −1 were calculated, in a supercell of 108 atoms whose images lie 12.4 Å apart. There, at one mean-value k-point, away from Γ, VASP relaxed eleven defect structures with PBEsol, and then, with r²SCAN, the best at each charge that the defect held. A relaxation stops, often at its first step in the second functional, once it is predicted to gain under 4 meV more in the first or 8 meV in the second, and that gain is counted. One that runs out of steps may have up to 50 meV left. The size correction (after Kumagai and Oba) uses a static permittivity of 14.0 to 18.8 by axis. Of three sites it is on the one that is lowest at a charge of −1, by 0.07 and 0.28 eV in PBEsol. Its other charges were started only there, and on another site its levels may differ.", "As the Fermi level rises through the gap, the defect's charge goes from +1 to 0, then −1. (+1/0) lies 1.08 eV above the valence-band top and 2.46 eV below the conduction-band bottom. (0/−1) lies 2.20 eV above the valence-band top and 1.34 eV below the conduction-band bottom.", "Counting from the valence-band top, the study from r²SCAN's energies, in the same gap, has (+1/0) at 1.24 eV; (0/−1) at 2.33 eV.", "At a charge of −1, it has 2 Sn at 2.03 Å and 4 Ba at 2.79 to 2.90 Å, where O had 2 Sn at 2.07 Å and 4 Ba at 2.84 to 2.92 Å. At a charge of 0, with one unpaired electron and 77% of the atoms' spin on one N, it has 2 Sn at 2.10 Å and 4 Ba at 2.89 to 2.95 Å, where O had 2 Sn at 2.07 Å and 4 Ba at 2.84 to 2.92 Å. At a charge of +1, with two unpaired electrons and 75% of the atoms' spin on one N, it has 2 Sn at 2.17 Å and 4 Ba at 2.95 to 2.98 Å, where O had 2 Sn at 2.07 Å and 4 Ba at 2.84 to 2.92 Å.", "HSE06 often makes so wide a gap too narrow, by a few tenths of an eV or, in the widest, by over 2 eV, so levels may lie further from one edge or both than is given, and one just inside the true gap may be missed."], "on_the_method": {"known_error": "Only two deep acceptors' levels were checked, which were 0.06 and 0.13 eV deeper than measured."}}, "run_times": {"this_property": ["Our DFT code, r²SCAN single point (12 atoms, 64 k-points): 6 s on 4 vCPUs (Intel Xeon 6975P-C).", "Our DFT code, HSE06 single point with band energies (12 atoms, 64 k-points, bands at 1 k-point): 16 min on 16 vCPUs (Intel Xeon).", "Our DFT code, r²SCAN single point with band energies (12 atoms, 147 k-points, bands at 4 k-points): 6 s on 4 vCPUs (AMD EPYC).", "Our DFT code, r²SCAN DFPT Γ-point phonons, permittivity and Born charges with their ground state (12 atoms, 100 k-points, further k-points of its own for the field's response): 27 s on 16 vCPUs (AMD EPYC).", "pydefect, finite-size charge corrections, 13 runs: 1 to 3 s each on 4 vCPUs, summing to 30 s.", "Its runs, timed or not, include those on the perfect crystal, and the semilocal search for the defect's structures."]}}